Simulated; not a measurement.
{"formula": "RbAg2Cl3", "space_group": "Immm", "property": "effective masses", "method": {"name": "r²SCAN+rVV10 without spin–orbit coupling or phonons, as the bare bands' conductivity masses, averaged over each edge's carriers at 300 K", "program": "The DFT code and BoltzTraP2 26.3.1", "known_error": "In our tests against HSE06 with spin–orbit coupling, r²SCAN's mean masses were 8% off for the electrons of 12 semiconductors and 13% off for the holes of nine, which were mostly too light."}, "notes": ["A carrier's mass is the harmonic mean over directions.", "The distance to the next band is the least at one k-point, among the states within 0.1 eV of the edge.", "Coordinates of k are in the reciprocal axes of the conventional cell.", "The remaining notes are on the crystal's structure and ground state.", "r²SCAN+rVV10 puts Cu's and Ag's filled d levels too high, so such a compound's gap is typically 1 to 2 eV too narrow, and can close."], "structure": {"cell": {"a": 4.072, "b": 5.472, "c": 13.862}, "sites": [["Rb", "2a", 0, 0, 0], ["Ag", "4i", 0, 0, 0.3145], ["Cl", "2c", 0.5, 0.5, 0], ["Cl", "4j", 0.5, 0, 0.1905]], "relaxed_in": "r²SCAN+rVV10", "starting_structure": "a calculated one, made by putting other elements into a structure from the Materials Project or the Crystallography Open Database and relaxing it with the learned potential PET-OMat"}, "values": {"electron_mass_mₑ": 0.38, "electron_masses_by_direction_mₑ": {"along c": 0.35, "along b": 0.36, "along a": 0.43}, "electron_density_of_states_mass_mₑ": 0.37, "effective_density_of_conduction_states_at_300_K_per_cm3": 5.7e+18, "conduction_bottom_at": "Γ", "distance_to_the_next_conduction_band_eV": 2.49, "hole_mass_mₑ": 1.2, "hole_masses_by_direction_mₑ": {"along b": 0.43, "along a": 5.8, "along c": 32}, "hole_density_of_states_mass_mₑ": 3.8, "effective_density_of_valence_states_at_300_K_per_cm3": 1.9e+20, "valence_top_at": "zone-boundary point k = (0.5, 0.5, 0)", "distance_to_the_next_valence_band_eV": 0.56}, "ground_state": {"method": "r²SCAN+rVV10", "program": "dft", "energy_above_hull_meV_per_atom": 14, "magnetic_order": "none"}, "run_times": {"this_property": ["r²SCAN+rVV10 single point with band energies, 2 runs (6 atoms, 72 k-points): 6 s (bands at 49 k-points) and 14 s (bands at 65 k-points) on 4 vCPUs.", "r²SCAN+rVV10 single point with band energies, 4 runs (6 atoms, 72 k-points): from 4 s (bands at 257 k-points) to 10 s (bands at 320 k-points) on 16 vCPUs (Intel Xeon), summing to 30 s.", "BoltzTraP2, band interpolation and Boltzmann transport (6 atoms, 2 bands, 541 irreducible k-points): 25 s on 4 vCPUs (AMD EPYC).", "Together these used 11 vCPU-minutes."]}}